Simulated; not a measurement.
{"formula": "Mg3Cr4(PO4)6", "space_group": "P-1", "property": "band gap and magnetic moments under pressure", "method": {"name": "r²SCAN+U (U = 1 eV on Cr), from cells of slightly less and more volume with the shape and atoms relaxed, at 0 K", "program": "dft", "known_error": "In our tests of r²SCAN on nine mostly stiff crystals without moments, the gap's dE/d ln V was on average 1.0 eV from the measured one and its dE/dP 7 meV per GPa, though a soft crystal's error per GPa can be many times that, and those tests say nothing of a magnet's slopes."}, "notes": ["The remaining notes are on the crystal's structure and ground state.", "In our tests on oxides, the gap in r²SCAN with a U missed measured ones by 0.5 eV on average, and was about as often too wide as too narrow.", "r²SCAN+U can choose the wrong magnetic order, or give one to a crystal that really has none."], "values": {"gap_slope_with_pressure_meV_per_GPa": 23.9, "gap_slope_with_log_volume_eV": -3.23, "least_direct_gap_slope_with_log_volume_eV": -3.23, "log_moment_slope_with_log_volume": 0.08, "hydrostatic_bulk_modulus_GPa": 135}, "structure": {"cell": {"a": 6.281, "b": 7.864, "c": 9.25, "alpha": 105.18, "beta": 108.15, "gamma": 101.58}, "sites": [["Mg", "1a", 0, 0, 0], ["Mg", "2i", 0.2839, 0.8098, 0.2904], ["Cr", "2i", 0.0508, 0.716, 0.5232], ["Cr", "2i", 0.3821, 0.4593, 0.1101], ["P", "2i", 0.0939, 0.5963, 0.8338], ["P", "2i", 0.2252, 0.1471, 0.7668], ["P", "2i", 0.3914, 0.234, 0.3669], ["O", "2i", 0.0119, 0.1876, 0.6577], ["O", "2i", 0.0708, 0.5484, 0.6543], ["O", "2i", 0.1159, 0.7914, 0.9171], ["O", "2i", 0.1205, 0.536, 0.1599], ["O", "2i", 0.2082, 0.9465, 0.7027], ["O", "2i", 0.2231, 0.1994, 0.9408], ["O", "2i", 0.2458, 0.2863, 0.4648], ["O", "2i", 0.2677, 0.0383, 0.2371], ["O", "2i", 0.3154, 0.5426, 0.9186], ["O", "2i", 0.3728, 0.7633, 0.5066], ["O", "2i", 0.4493, 0.3714, 0.2856], ["O", "2i", 0.4568, 0.2657, 0.7694]], "relaxed_in": "r²SCAN+U (U = 1 eV on Cr)", "starting_structure": "a calculated one from the Open Quantum Materials Database"}, "ground_state": {"method": "r²SCAN+U", "program": "dft", "energy_above_hull_meV_per_atom": 0, "band_gap_eV": 2.81, "magnetic_order": "antiferromagnetic"}, "notes_on_the_results": {"notes": ["With 2% less and more volume (steps of 0.02 in ln V), and the shape and atoms relaxed, in the same magnetic order, the pressure changes by +2.80 and −2.61 GPa, which is a bulk modulus of 135 GPa. Each 1% of volume changes a by 0.25%, b by 0.33% and c by 0.35%, and the angles too.", "The r²SCAN+U gap changes by +61 meV when squeezed and by −68 meV when stretched, so dE/d ln V is −3.23 eV and dE/dP is 23.9 meV per GPa.", "The gap stays direct, so the least direct gap has nearly the same slope.", "The integral of the spin density's size, which is 0.34 μB per atom, changes by −0.16% when squeezed and by +0.18% when stretched, so d ln m/d ln V is 0.08."]}, "run_times": {"this_property": ["r²SCAN+U relaxation in a fixed cell, 9 runs (74 atoms, 48 k-points, spin-polarised): from 95 s (2 steps) to 3.7 min (5 steps) on 16 vCPUs (AMD EPYC), summing to 24 min.", "r²SCAN+U single point with band energies, 3 runs (74 atoms, 48 k-points, bands at 40 k-points, spin-polarised): 92 s to 1.8 min each on 16 vCPUs (AMD EPYC), summing to 5.0 min.", "Together these used 7.7 vCPU-hours."]}}